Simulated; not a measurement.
{"formula": "AcAgS2", "space_group": "P-42_1m", "property": "band gap", "method": {"name": "HSE06, without phonons or spin–orbit coupling, but for the values that name the coupling", "program": "dft", "known_error": "In our tests on 80 compounds of Cu or Ag, HSE06 missed the measured gap by 0.35 eV on average, and was usually too narrow."}, "notes": ["The change that spin–orbit coupling makes to the gap is from HSE06 made self-consistent with it."], "structure": {"cell": {"a": 6.851, "c": 4.558}, "sites": [["Ag", "2a", 0, 0, 0], ["Ac", "2c", 0, 0.5, 0.2918], ["S", "4e", 0.1993, 0.6993, 0.7876]], "relaxed_in": "r²SCAN+rVV10", "starting_structure": "a calculated one, made by putting other elements into a structure from the Materials Project or the Crystallography Open Database and relaxing it with the learned potential PET-OMat"}, "values": {"band_gap_eV": 2.22, "gap_type": "direct", "valence_top_at": "Γ", "conduction_bottom_at": "Γ", "least_direct_gap_eV": 2.22, "band_gap_with_spin_orbit_eV": 2.22, "least_direct_gap_with_spin_orbit_eV": 2.22}, "ground_state": {"method": "r²SCAN+rVV10", "program": "dft", "energy_above_hull_meV_per_atom": 94, "band_gap_eV": 1.62, "band_gap_with_spin_orbit_eV": 1.62, "magnetic_order": "none"}, "notes_on_the_results": {"notes": ["The remaining notes are on the crystal's structure and ground state.", "The crystal lies 94 meV per atom above another structure of this formula, one from Alexandria in space group P2_1/c."]}, "run_times": {"this_property": ["HSE06 single point with band energies (8 atoms, 54 k-points, bands at 2 k-points): 25 s on 16 vCPUs (Intel Xeon).", "HSE06 single point (8 atoms, 16 k-points): 12 s on 16 vCPUs (Intel Xeon).", "HSE06+SOC single point (8 atoms, 16 k-points): 1.9 min on 16 vCPUs (Intel Xeon).", "Together these used 39 vCPU-minutes."]}}